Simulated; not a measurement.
{"subject": "Segregation of P to the coincidence interface of Ir(111) with Ti-terminated TiN(111)", "series": ["Guests at the coincidence interface of Ir(111) with Ti-terminated TiN(111), in which the guest changes", "P at the interfaces of Ir (fcc), in which the other material or the faces that meet changes"], "method": "Plane-wave PAW r²SCAN, at a cutoff of 570 eV, with no spin–orbit coupling, zero-point energy or entropy. The periodic cell has 187 sites and one guest for every 1.02 nm² of the interface, 10.9 Å from its images. Its size is fixed, and its second interface, whose atoms are held, is 13.4 Å away across the Ir. The learned potential PET-MAD proposed forms at the interface from 72 starts. r²SCAN relaxed 8 of those forms, mostly the likeliest to be lowest. The perfect crystal, in a cell of 108 sites, was searched likewise. The starts had the guest both on sites and in holes, and an atom that it replaces goes to the perfect crystal. A guest beside a vacancy wasn't tried, and a large one may lie lower there. Nor was it tried on the sites of the TiN or inside that, where it may lie lower. Relaxations ran to 0.015 eV/Å, looser than the program's default, on 4 k-points with a Gaussian smearing of 0.25 eV. Each energy is a single point on 25 k-points, at a smearing of 0.15 eV, with a search for lower electronic states, extrapolated to no smearing. In those the program solves a few k-points and interpolates to the rest, which isn't its default, and the search's trials take a coarser mesh. The other cells' meshes are about as dense. The other methods are such single points on r²SCAN's lowest structures, scaled to their own volume of Ir: PBEsol (480 eV, lengths × 0.9959) and RPBE (480 eV, lengths × 1.011). Neighbours are an element's atoms up to 1.25 times as far as its nearest. A segregation energy is a form's energy less that of the guest's lowest form in the perfect crystal, so a negative one means that the interface binds it. Whether the guest would dissolve or precipitate isn't tested.", "known_errors": "In our tests on 6 cases at interfaces, twice the area moved the lowest segregation energy by 0.04 eV on average (8% of the mean size, and at most 0.11 eV), and the change in the work of separation by 0.07 eV on average (8% of the mean size, and at most 0.18 eV). Harder searches on other potentials found a form over 0.05 eV lower, in the bulk or at the interface, in none of 20 random cases, and on the faces in 4 of 20. None of those tests had a compound wire or SiO2. ", "lab_check": "Too few measurements could be compared to pass or fail our segregation energies at interfaces. Against the only one, a loosely measured enthalpy at Al's interface with Al₂O₃, r²SCAN bound the guest too weakly, by 57% of the measured size.", "clean_interface": {"method": "r²SCAN", "surface_cells_of_wire_and_partner": [16, 13], "angle_between_their_shortest_lattice_vectors_deg": 13.9, "wire_strain_percent": 0, "partner_principal_strains_percent": [0.8, 0.8], "wire_thickness_A": 13.4, "partner_thickness_A": 9.4, "wire_atoms_in_a_full_layer": 16, "wire_atoms_added_at_the_interface": 0, "wires_outer_layers": [{"atoms": 16, "spacing_from_the_partners_first_layer_A": 2.2}], "pairs_across_the_interface": {"Ir-N": {"shortest_A": 3.36}, "Ir-Ti": {"shortest_A": 2.41, "within_3.61_A": {"pairs_per_nm2": 46.9, "mean_A": 2.88}}}, "work_of_separation_J_m2": 5.85, "work_of_parting_one_layer_within_the_wire_J_m2": 3.65, "found_by": "learned potentials' searches over translations and the number of the wire's atoms, with the lowest forms relaxed in r²SCAN. The orientation and termination were chosen, and the interface was kept sharp."}, "in_the_perfect_crystal": [{"form": "in place of Ir", "r²SCAN": {"site_without_the_guest": {"neighbours": "12 Ir at a mean 2.72 Å", "Voronoi_volume_A3": 14.2}, "guest_off_that_site_A": 0.43, "guest_to_neighbours_A": {"Ir": [2.42, 2.43, 2.44, 2.45, 2.72, 2.74, 2.75, 2.76]}, "guest_Voronoi_volume_A3": 14.0, "largest_move_of_the_host_A": 0.03, "guest_Bader_charge_e": 0.17}}, {"form": "interstitial", "r²SCAN": {"nearest_site_of_the_clean_cell_A": 1.92, "guest_to_neighbours_A": {"Ir": [2.18, 2.18, 2.18, 2.18, 2.18, 2.18]}, "guest_Voronoi_volume_A3": 10.3, "largest_move_of_the_host_A": 0.26, "guest_Bader_charge_e": 0.82, "above_the_lowest_eV": 1.87}}], "at_the_interface": [{"form": "in place of Ir, 1.2 Å from the plane", "such_places_per_nm2": 2.93, "r²SCAN": {"site_without_the_guest": {"Voronoi_volume_A3": 14.5}, "guest_off_that_site_A": 0.42, "guest_to_neighbours_A": {"Ir": [2.35, 2.38, 2.41, 2.68, 2.71, 2.71, 2.79, 2.82, 2.89], "Ti": [2.42]}, "guest_Voronoi_volume_A3": 13.3, "largest_move_of_the_host_A": 0.31, "guest_Bader_charge_e": -0.11, "segregation_energy_eV": -1.06}}, {"form": "in place of Ir, 1.1 Å from the plane", "such_places_per_nm2": 2.93, "r²SCAN": {"site_without_the_guest": {"neighbours": "1 Ti at a mean 2.43 Å and 9 Ir at a mean 2.73 Å", "Voronoi_volume_A3": 14.6}, "guest_off_that_site_A": 0.38, "guest_to_neighbours_A": {"Ir": [2.39, 2.44, 2.44, 2.47, 2.5, 2.71, 2.95, 2.98], "Ti": [2.62, 3.1, 3.27]}, "guest_Voronoi_volume_A3": 13.6, "largest_move_of_the_host_A": 0.61, "guest_Bader_charge_e": -0.13, "segregation_energy_eV": -0.66}}, {"form": "in place of Ir, 1.1 Å from the plane", "such_places_per_nm2": 2.93, "r²SCAN": {"site_without_the_guest": {"neighbours": "2 Ti at a mean 2.67 Å, 9 Ir at a mean 2.74 Å and 2 N at a mean 3.75 Å", "Voronoi_volume_A3": 14.7}, "guest_off_that_site_A": 0.38, "guest_to_neighbours_A": {"Ir": [2.42, 2.43, 2.47, 2.48, 2.56, 2.7, 2.91, 2.99], "Ti": [2.64, 2.97]}, "guest_Voronoi_volume_A3": 13.9, "largest_move_of_the_host_A": 0.48, "guest_Bader_charge_e": -0.15, "segregation_energy_eV": -0.53}}, {"form": "in place of Ir, 1.1 Å from the plane (the roomiest site)", "such_places_per_nm2": 2.93, "r²SCAN": {"site_without_the_guest": {"neighbours": "2 Ti at a mean 2.67 Å, 9 Ir at a mean 2.74 Å and 3 N at a mean 3.92 Å", "Voronoi_volume_A3": 14.8}, "guest_off_that_site_A": 0.33, "guest_to_neighbours_A": {"Ir": [2.39, 2.48, 2.5, 2.55, 2.72, 2.85, 2.88], "Ti": [2.65, 2.82]}, "guest_Voronoi_volume_A3": 14.4, "largest_move_of_the_host_A": 0.17, "guest_Bader_charge_e": -0.24, "segregation_energy_eV": -0.39}}, {"form": "in place of Ir, 1.0 Å from the plane", "such_places_per_nm2": 2.93, "r²SCAN": {"site_without_the_guest": {"neighbours": "3 Ti at a mean 2.77 Å, 9 Ir at a mean 2.74 Å and 3 N at a mean 3.76 Å", "Voronoi_volume_A3": 14.6}, "guest_off_that_site_A": 0.45, "guest_to_neighbours_A": {"Ir": [2.36, 2.37, 2.47, 2.51], "Ti": [2.62, 2.72, 2.79]}, "guest_Voronoi_volume_A3": 14.2, "largest_move_of_the_host_A": 0.17, "guest_Bader_charge_e": -0.34, "segregation_energy_eV": -0.37}}, {"form": "in place of Ir, 3.4 Å from the plane", "such_places_per_nm2": 2.93, "r²SCAN": {"site_without_the_guest": {"neighbours": "12 Ir at a mean 2.73 Å", "Voronoi_volume_A3": 14.3}, "guest_off_that_site_A": 0.59, "guest_to_neighbours_A": {"Ir": [2.38, 2.44, 2.45, 2.49, 2.5, 2.67, 2.92]}, "guest_Voronoi_volume_A3": 14.3, "largest_move_of_the_host_A": 0.12, "guest_Bader_charge_e": 0.12, "segregation_energy_eV": -0.37}}, {"form": "in place of Ir, 3.4 Å from the plane (the tightest site)", "such_places_per_nm2": 0.98, "r²SCAN": {"site_without_the_guest": {"neighbours": "12 Ir at a mean 2.71 Å", "Voronoi_volume_A3": 14.0}, "guest_off_that_site_A": 0.35, "guest_to_neighbours_A": {"Ir": [2.38, 2.39, 2.47, 2.63, 2.69, 2.79, 2.8, 2.89, 2.9, 2.91, 2.94, 2.96]}, "guest_Voronoi_volume_A3": 13.9, "largest_move_of_the_host_A": 0.1, "guest_Bader_charge_e": 0.11, "segregation_energy_eV": -0.34}}], "lowest_form": {"segregation_energy_eV": {"r²SCAN": -1.06, "PBEsol": -1.06, "RPBE": -0.98}, "agreement": "The methods agree on the sign. In r²SCAN, PBEsol and RPBE the interface binds the guest. They span 0.08 eV, or 8% of the largest."}, "cohesion": {"method": "The cell is parted between its two materials by 13 Å of vacuum, with a dipole correction, and relaxed. The change in the work of separation is the guest's energy on the faces less that in its lowest form at the interface (Rice and Wang's measure), so a positive one strengthens it and a negative one embrittles it. This is ideal brittle parting, with no plasticity, and it matters only as far as the guest gathers there. r²SCAN relaxed 5 of the potential's forms on the faces. The two materials stay joined at the cell's second interface.", "lab_check": "This sort missed its lab check, of the sign of a guest's effect on adhesion. With the guest in the lowest form that counted on either face, r²SCAN (in some cases r²SCAN+rVV10) had the right sign in 12 of 13 cases where it lowers a measured adhesion, and in 6 of 11 where it raises one (3 of 11 before we found values on oxides' faces unsound, and stopped counting them). With the guest kept on the wire's face those were 9 of 13 and 9 of 11. Most of the measurements are loose, and a bare face can be far more reactive than a real one.", "doubts": ["Some of these results are doubtful; see the notes after them."], "with_the_guest_on_the_face_of_the_wire": {"form": "added, 1.7 Å beyond the outermost plane of the face of Ir", "r²SCAN": {"guest_to_neighbours_A": {"Ir": [2.29, 2.29, 2.29]}, "largest_move_of_the_host_A": 0.11, "guest_Bader_charge_e": 0.22, "change_in_work_function_eV": -0.06, "segregation_energy_eV": -3.57}, "change_in_work_of_separation_eV_per_guest": {"r²SCAN": -2.51, "PBEsol": -2.26, "RPBE": -2.33}}, "with_the_guest_on_the_face_of_the_other_material": {"form": "added, 1.8 Å beyond the outermost plane of the face of TiN", "r²SCAN": {"guest_to_neighbours_A": {"Ti": [2.43, 2.44, 2.44], "N": [3.35, 3.36, 3.36]}, "largest_move_of_the_host_A": 0.04, "guest_Bader_charge_e": -1.34, "change_in_work_function_eV": 0.21}}, "notes_on_the_results": {"doubts": ["In r²SCAN, PBEsol and RPBE, on the faces, the cell without the guest is magnetic, and the guest can change its moments.", "The clean Ir parts more easily within itself, so this isn't where the joint would break, and its own atoms may also gain by staying on the other face."]}}, "structure": {"about": "The lowest form at the interface, relaxed in r²SCAN, in Å, from the guest outwards. The interface is normal to z.", "cell": [[10.875, 0.0, 0.0], [-5.437, 9.418, 0.0], [5.437, -3.139, 22.777]], "atoms": "P 0.00 0.00 0.00; Ir 1.35 0.70 -1.79; Ir -0.08 -1.65 -1.72; Ir -1.41 0.75 -1.80; Ti 0.22 0.20 2.41; Ir -1.29 2.31 0.41; Ir 1.40 2.28 0.45; Ir 2.66 -0.11 0.49; Ir -2.76 0.02 0.43; Ir 1.28 -2.46 0.52; Ir -1.51 -2.41 0.51; Ir 0.00 3.10 -1.80; Ir 2.67 -1.67 -1.77; Ir -2.80 -1.60 -1.77; Ti -0.58 -2.76 2.71; Ti -2.74 -0.70 2.71; N -1.02 -1.04 3.78; Ti 2.34 -1.95 2.70; Ti -2.01 2.35 2.70; N -0.26 1.86 3.78; Ti 0.96 3.12 2.68; Ti 3.14 0.95 2.68; N 1.85 -0.28 3.81; Ir -0.04 1.50 -4.01; Ir 1.30 -0.87 -3.99; Ir -1.42 -0.85 -3.99; Ir 2.70 3.07 -1.79; Ir 4.04 0.71 -1.77; Ir -2.73 3.11 -1.79; Ir 1.32 -3.98 -1.77; Ir -4.13 0.76 -1.80; Ir -1.42 -3.98 -1.77; Ir 4.07 2.30 0.55; Ir -4.06 2.37 0.50; Ir 4.03 -2.42 0.55; Ir -0.07 -4.75 0.55; Ir 2.68 1.51 -4.02; N -3.17 1.08 3.82; Ir -2.78 1.52 -4.01; Ir -0.06 -3.22 -4.00; N 1.08 -3.21 3.87; Ti -1.46 0.64 4.98; Ti 0.62 -1.49 5.01; N 2.67 2.62 3.82; Ti 1.43 1.39 5.00; Ir 2.69 4.63 0.54; Ir 5.41 0.01 0.51; Ir 2.74 -4.77 0.51; Ir 1.33 3.86 -4.00; Ir 4.01 -0.85 -3.98; Ir -1.40 3.86 -3.99; Ti 1.42 -4.90 2.68; Ir 2.66 -3.21 -3.99; Ti -4.86 1.58 2.69; N -1.87 -3.93 3.85; Ir -2.77 -3.20 -3.99; Ir -4.15 -0.84 -3.99; Ir 5.37 -1.62 -1.78; Ir 4.05 -3.98 -1.78; Ti -2.31 -2.26 5.06; Ti 5.22 -1.32 2.69; N -2.33 4.04 3.86; N 3.96 -2.48 3.89; N 4.77 0.39 3.86; Ir -0.06 -0.09 -6.19; Ti -0.65 3.57 5.04; Ti 3.55 -0.79 5.06; N 0.20 0.19 6.25; Ir -5.47 3.10 -1.76; Ti 4.33 -4.14 2.69; Ti -4.41 -0.07 5.05; Ti -0.20 -4.42 5.07; Ir 1.31 2.27 -6.21; Ir 2.66 -0.09 -6.21; Ir -1.41 2.29 -6.20; Ir -2.80 -0.08 -6.19; Ir 1.29 -2.43 -6.21; Ti -3.57 2.82 5.05; Ir -1.44 -2.43 -6.20; Ti 2.72 -3.69 5.05; N -2.72 -0.54 6.26; N -0.61 -2.71 6.27; Ir -4.13 3.86 -4.00; N -1.88 2.35 6.26; Ir -5.50 1.51 -4.00; N 2.30 -1.99 6.29; Ti 4.36 2.10 5.06; N 1.03 3.09 6.27; N 3.11 0.91 6.28; Ir 6.73 -2.32 0.52; Ir 5.47 -4.76 0.51; N -5.25 3.29 3.84; Ir 5.39 -3.20 -3.99; Ti -1.03 -1.02 7.51; Ti -0.21 1.89 7.50; Ir -0.06 4.63 -6.21; Ti 1.87 -0.29 7.52; Ir 4.01 -2.43 -6.22; Ir -4.14 2.30 -6.21; Ir -4.16 -2.44 -6.21; Ir 6.75 -3.96 -1.77; N -4.82 1.62 6.28; N 6.87 -1.79 3.88; N 1.47 -4.90 6.29; Ti 5.64 -2.96 5.05; Ti -3.13 1.15 7.52; Ti 1.05 -3.20 7.52; Ir -2.78 4.65 -6.21; N 5.21 -1.26 6.30; Ir -5.50 -0.08 -6.21; Ti -6.91 3.79 2.70; N 3.97 3.81 6.28; Ti 2.71 2.61 7.50; Ir -1.44 0.70 -8.37; Ir 1.30 0.66 -8.40; N 6.03 -4.63 3.87; Ti 7.31 -3.50 2.67; Ir -0.11 -1.68 -8.41; Ti -1.86 -3.91 7.51; N 4.39 -4.16 6.30; Ir -6.84 3.86 -4.00; N -1.45 0.68 8.67; N 0.62 -1.51 8.71; Ti 3.98 -2.47 7.57; N 1.44 1.41 8.70; Ti 4.80 0.44 7.52; Ir -0.03 3.03 -8.41; Ir 2.63 -1.68 -8.44; Ir -2.84 -1.66 -8.40; N -2.27 -2.19 8.70; Ir -2.77 3.09 -8.41; Ir -4.16 0.74 -8.41; N 3.51 -0.79 8.76; Ir -5.50 4.64 -6.22; Ir -6.85 2.28 -6.22; Ti -5.23 3.31 7.51; Ti 3.15 -5.37 7.53; N -0.18 -4.42 8.73; N -3.53 2.82 8.70; Ti 0.17 0.17 9.88; N 2.77 -3.71 8.76; N 4.37 2.12 8.73; Ir -1.41 5.41 -8.45; Ir -5.53 -1.64 -8.44; N 7.32 -3.43 6.29; Ti -2.71 -0.47 9.88; Ti -0.65 -2.74 9.89; Ti -1.82 2.34 9.88; Ti 2.21 -2.07 9.88; Ti 6.91 -1.73 7.53; Ti 3.08 0.93 9.88; Ti 1.11 3.09 9.89; Ir -5.51 3.08 -8.42; Ti 7.73 -5.13 5.05; Ir -0.08 1.39 -10.57; Ir -1.52 -0.86 -10.57; Ti 6.09 -4.63 7.52; Ir 1.22 -0.96 -10.70; N 5.67 -2.89 8.76; Ir -4.17 5.41 -8.44; N 6.49 -0.02 8.71; Ir -6.87 0.71 -8.44; Ir -2.75 1.51 -10.57; Ir 2.64 1.40 -10.71; Ti -4.82 1.69 9.89; Ti 1.50 -4.94 9.88; Ir -0.17 -3.23 -10.71; Ti 5.21 -1.12 9.88; Ir -8.22 4.63 -6.22; Ir 1.29 3.75 -10.71; Ir -1.36 3.81 -10.70; Ir 3.95 -0.91 -10.76; Ir -4.21 -0.81 -10.70; Ir -2.87 -3.22 -10.71; N 4.84 -5.85 8.71; Ti 4.53 -4.20 9.88; Ir -4.12 3.86 -10.71; Ir -5.48 1.52 -10.71; Ir -8.21 3.04 -8.43; Ir -6.90 5.40 -8.43; Ir 5.34 -3.21 -10.76; Ir -2.78 6.16 -10.76; N 7.76 -5.08 8.73; Ti 7.37 -3.37 9.88; Ir -6.89 3.82 -10.75; Ir -9.58 5.39 -8.44; Ti 9.42 -5.60 9.87"}, "run_times": ["relaxations with the learned potential PET-MAD, which propose the guest's sites, 3 runs (108 to 187 atoms): 138 to 895 s each on 16 vCPUs (AMD EPYC).", "r²SCAN relaxation, 3 runs (108 to 109 atoms): 135 to 470 s each on 8 vCPUs (AMD EPYC).", "r²SCAN single point, with a search for lower electronic states, in the DFT code (108 atoms): 302 s on 16 vCPUs (AMD EPYC).", "r²SCAN single point, with a search for lower electronic states, in the DFT code, 12 runs (108 to 188 atoms): 38 to 137 s each on one H200.", "PBEsol stresses of the perfect crystal, for its lattice, in the DFT code (1 atoms): 5 s on 16 vCPUs (AMD EPYC).", "PBEsol single point, with a search for lower electronic states, in the DFT code, 7 runs (108 to 188 atoms): 21 to 77 s each on one H200.", "RPBE stresses of the perfect crystal, for its lattice, in the DFT code (1 atoms): 5 s on 16 vCPUs (AMD EPYC).", "RPBE single point, with a search for lower electronic states, in the DFT code, 7 runs (108 to 188 atoms): 22 to 76 s each on one H200.", "r²SCAN relaxation, 12 runs (187 to 188 atoms): 16 to 74 s each on one H200.", "r²SCAN relaxation, 4 runs (187 atoms): 454 to 653 s each on 16 vCPUs (AMD EPYC).", "r²SCAN relaxation, 3 runs (187 to 188 atoms): 1,151 to 2,167 s each on 32 vCPUs (AMD EPYC, Intel Xeon).", "r²SCAN single point, with a search for lower electronic states, in the DFT code (187 atoms): 178 s on one H100.", "r²SCAN single point, with a search for lower electronic states, in the DFT code (188 atoms): 8,542 s on 60 vCPUs (Intel Xeon).", "PBEsol single point, with a search for lower electronic states, in the DFT code (188 atoms): 2,174 s on 32 vCPUs (Intel Xeon).", "RPBE single point, with a search for lower electronic states, in the DFT code (188 atoms): 62 s on one H100."]}